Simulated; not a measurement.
{"material": "Hf0.5Zr0.5O2 with Sc on 12.5% of the cation sites and compensating vacancies on 3.12% of the O sites, as a (001) film at +2% biaxial strain", "wanted": "its permittivity, stiffness and piezoelectric constants", "series": ["Hf0.5Zr0.5O2 with 2n Sc on cation sites and n anion vacancies, in a cell of 32 formula units, as a (001) film at +2% strain: the number n changes", "Hf0.5Zr0.5O2 with 4 X on cation sites and 2 anion vacancies, in a cell of 32 formula units, as a (001) film at +2% strain: the element X changes", "Hf0.5Zr0.5O2 with 4 Sc on cation sites and 2 anion vacancies, in a cell of 32 formula units, as a (001) film: the strain changes", "Fluorite oxides with 4 Sc on cation sites and 2 anion vacancies, in a cell of 32 formula units, as a (001) film at +2% strain: the host changes"], "method": "Plane-wave PAW DFT in our DFT code, at 0 K, in a neutral periodic cell of 32 formula units, Hf14Zr14Sc4O62, with a smooth cutoff centred at 570 eV (510 in HSE06). Structures were searched with the learned potential PET-MAD, and relaxed on the forces of r²SCAN+rVV10. The cations are in one fixed quasi-random arrangement. Vacancies and guest anions are on the lowest sites that a search of each stress-free phase found. The search for the tetragonal phase leans against forms in which Hf and Zr lose their eighth bond, so such a form can lie lower. The film is a bulk cell with no surfaces, whose plane is held at this strain from the same composition's stress-free polar phase (positive is tensile). It can stretch and shear out of that plane. The other phases are clamped to that plane, each in the lowest of the orientations that fit it best. One that wasn't found may last in an orientation that fits less well. Values in r²SCAN, PBEsol and LDA are each relaxed again in that functional, on its own lattice. Gaps are between the last filled and the first empty level on four k-points that include Γ, after a search for lower electronic states, and HSE06's are on the r²SCAN+rVV10 structures. Optical permittivities and Born charges are by perturbation theory, on k-points that our DFT code refines. The ions' harmonic response, the stiffness and the Berry phases are by finite differences on the k-point (¼, ¼, ¼).", "definitions": "Permittivities are relative and at fixed strain, stiffnesses are at fixed field, and piezoelectric constants are the proper ones. All are those of one domain, with no part from moving walls, hopping defects or a change of phase. Axes 1, 2 and 3 are x, y and z, which lie along or near each cell's a, b and c. In the polar phase a is the long axis, and c points along the polarisation as counted from the fluorite structure. The tetragonal phase has a cell like the fluorite's, and its fourfold axis is that of its largest shift, which is usually a. d33f is along the normal of the film, with the plane across it clamped. A mean is a third of the trace. Stiffnesses are the slopes of the stress in the strained state, and C13 is that of σ3. The effective polar frequency is that at which one vibration with all the Born charges' strength would give the ions' part of the permittivity. The shifts are means along axis 3, for a field or a strain along it, and linearity is tested only there. Coordinations are Hoppe's effective ones.", "known_errors": ["Mean errors of r²SCAN+rVV10 against measurements at room temperature, with marks that were set beforehand: monoclinic and polar fluorites' static permittivity, 17% on 4 values (mark 25%); bulk yttria-stabilised zirconia's static permittivity, 21% on 4 values (mark 20%) and 44% on 1 change with doping, which misses; doped tetragonal and cubic films' static permittivity, 41% on 6 values (mark 25%), which misses; yttria-stabilised zirconia's optical permittivity, 9% on 1 value (mark 10%).", "For HfO2 and its alloys alone, the sizes were off by these amounts: static permittivity −31 to +145% (8 values).", "For ZrO2 and its alloys alone, the sizes were off by these amounts: static permittivity −11 to +27% (6 values); optical permittivity +9% (1 value).", "Laboratories differ by up to about half on these permittivities. Stiffnesses, piezoelectric constants, strained films and uncompensated vacancies weren't checked against measurements.", "Against denser k-meshes, in one or two doped cells, the semilocal permittivities, stiffnesses and e33 moved by 0.2% at most, and the shears' e by under 2%, but the one k-point splits tetragonal HfO2's two equal principal values by up to 6%.", "In 16 polar cells VASP, along our DFT code's patterns of shifts, differed on average by 2.9% in the ions' part of ε33, 3.7% in e33 and 0.6% in C33.", "In 3 doped hafnias, the standard deviation between two or three quasi-random arrangements was 0 to 2% in the monoclinic phase's mean static permittivity, 1 to 5% in the polar one's, 18 to 39% in the tetragonal one's and 7 to 43% in e33.", "In 5 doped zirconias, the standard deviation between two or three quasi-random arrangements was 0 to 1% in the monoclinic phase's mean static permittivity, 1 to 10% in the polar one's, 2 to 7% in the tetragonal one's and 3 to 32% in e33."], "doubts": ["Some of these results are doubtful; see the notes after them."], "phases": {"polar orthorhombic (Pca2₁)": {"mean_static_permittivity": {"r²SCAN+rVV10": 27.3, "r²SCAN": 28.0, "PBEsol": 28.6, "LDA": 27.9}, "static_permittivity_normal_to_the_film": {"r²SCAN+rVV10": 33.0, "r²SCAN": 33.3, "PBEsol": 33.3, "LDA": 34.4}, "static_permittivity_11_22_33": {"r²SCAN+rVV10": [21.0, 28.0, 33.0], "r²SCAN": [21.2, 29.5, 33.3], "PBEsol": [22.4, 30.0, 33.3], "LDA": [21.3, 27.9, 34.4]}, "mean_optical_permittivity": {"r²SCAN+rVV10": 4.79, "r²SCAN": 4.75, "PBEsol": 5.21, "LDA": 5.22}, "e33_C_per_m2": {"r²SCAN+rVV10": -1.47, "r²SCAN": -1.5, "PBEsol": -1.52, "LDA": -1.4}, "e31_C_per_m2": {"r²SCAN+rVV10": -1.77, "r²SCAN": -2.39, "PBEsol": -1.89, "LDA": -0.51}, "e32_C_per_m2": {"r²SCAN+rVV10": -1.61, "r²SCAN": -1.75, "PBEsol": -1.63, "LDA": -1.18}, "e15_C_per_m2": {"r²SCAN+rVV10": -0.24, "r²SCAN": -0.32, "PBEsol": -0.29, "LDA": -0.1}, "e24_C_per_m2": {"r²SCAN+rVV10": 0.53, "r²SCAN": 0.48, "PBEsol": 0.55, "LDA": 0.66}, "d33f_pm_per_V": {"r²SCAN+rVV10": -4.27, "r²SCAN": -4.81, "PBEsol": -4.78, "LDA": -3.84}, "C11_C22_C33_GPa": {"r²SCAN+rVV10": [257, 352, 366], "r²SCAN": [218, 341, 358], "PBEsol": [245, 332, 347], "LDA": [299, 367, 373]}, "C23_C13_C12_GPa": {"r²SCAN+rVV10": [109, 81, 75], "r²SCAN": [103, 63, 58], "PBEsol": [104, 78, 71], "LDA": [119, 105, 98]}, "C44_C55_C66_GPa": {"r²SCAN+rVV10": [71, 43, 78], "r²SCAN": [69, 33, 72], "PBEsol": [67, 39, 74], "LDA": [69, 52, 83]}, "gap_eV": {"r²SCAN+rVV10": 4.02, "r²SCAN": 4.09, "PBEsol": 3.61, "LDA": 3.58, "HSE06": 5.17}, "lattice_constants_A": {"r²SCAN+rVV10": [5.32, 5.145, 5.028], "r²SCAN": [5.339, 5.155, 5.044], "PBEsol": [5.313, 5.138, 5.019], "LDA": [5.245, 5.106, 4.976]}, "what_explains_them_in_r²SCAN+rVV10": {"angles_deg": [89.5, 90.2, 90.0], "volume_per_cation_site_A3": 34.4, "density_g_per_cm3": 7.463, "by_element": {"Sc": {"coordination": 6.0, "bond_A": 2.145, "bader_charge_e": 2.12, "mean_born_charge_e": 3.92, "shift_against_O_pm_per_MV_per_cm": 1.48, "shift_against_O_pm_per_percent_of_strain": -1.3}, "Hf": {"coordination": 6.5, "bond_A": 2.138, "bader_charge_e": 2.73, "mean_born_charge_e": 5.18, "shift_against_O_pm_per_MV_per_cm": 1.13, "shift_against_O_pm_per_percent_of_strain": -0.89}, "Zr": {"coordination": 6.3, "bond_A": 2.145, "bader_charge_e": 2.68, "mean_born_charge_e": 5.27, "shift_against_O_pm_per_MV_per_cm": 1.44, "shift_against_O_pm_per_percent_of_strain": -1.12}, "O": {"coordination": 3.3, "bond_A": 2.143, "bader_charge_e": -1.36, "mean_born_charge_e": -2.61}}, "mean_stress_in_the_plane_GPa": 7.7, "anions'_mean_polar_shift_A": 0.211, "vacancies'_and_guest_anions'_sites": [{"what": "anion vacancy", "bonded_sites": ["Hf", "Sc", "Zr"], "nearest_dopant_A": 2.1, "nearest_vacancy_A": 5.8}, {"what": "anion vacancy", "bonded_sites": ["Sc", "Zr", "Zr"], "nearest_dopant_A": 2.2, "nearest_vacancy_A": 5.8}], "effective_polar_frequency_per_cm": 269, "ions'_part_of_the_permittivity_33": {"linear": 28.3, "between fields of ±1 MV/cm": 28.6}, "with_the_ions_clamped": {"e33_C_per_m2": 0.47, "C33_GPa": 417}, "ions'_part_of_e33_C_per_m2": {"linear": -1.94, "between strains of ±0.5%": -1.95}}}, "tetragonal (P4₂/nmc)": {"not_found": "It distorted past our own limits for counting it as that phase. It ended 0.54 Å rms from the pure tetragonal phase, with 4 atoms over 0.7 Å from its sites, and 20% of the way to the antipolar phase."}, "monoclinic (P2₁/c)": {"orientation": "It has its long axis (when stress-free) in the film's plane and its twofold axis in the film's plane.", "mean_static_permittivity": {"r²SCAN+rVV10": 17.8, "r²SCAN": 18.2, "PBEsol": 18.7, "LDA": 17.7}, "static_permittivity_normal_to_the_film": {"r²SCAN+rVV10": 19.4, "r²SCAN": 19.9, "PBEsol": 20.5, "LDA": 19.4}, "static_permittivity's_principal_values": {"r²SCAN+rVV10": [15.4, 18.4, 19.5], "r²SCAN": [15.9, 18.8, 20.0], "PBEsol": [16.3, 19.3, 20.6], "LDA": [15.3, 18.2, 19.5]}, "mean_optical_permittivity": {"r²SCAN+rVV10": 4.62, "r²SCAN": 4.59, "PBEsol": 5.01, "LDA": 5.02}, "gap_eV": {"r²SCAN+rVV10": 3.85, "r²SCAN": 3.92, "PBEsol": 3.46, "LDA": 3.41, "HSE06": 4.97}, "lattice_constants_A": {"r²SCAN+rVV10": [5.32, 5.145, 5.144], "r²SCAN": [5.339, 5.155, 5.157], "PBEsol": [5.313, 5.138, 5.14], "LDA": [5.245, 5.106, 5.099]}, "what_explains_them_in_r²SCAN+rVV10": {"angles_deg": [89.4, 99.6, 90.0], "volume_per_cation_site_A3": 34.71, "density_g_per_cm3": 7.397, "by_element": {"Sc": {"coordination": 6.1, "bond_A": 2.12, "bader_charge_e": 2.11, "mean_born_charge_e": 3.89, "shift_against_O_pm_per_MV_per_cm": 0.55}, "Hf": {"coordination": 6.5, "bond_A": 2.118, "bader_charge_e": 2.71, "mean_born_charge_e": 5.12, "shift_against_O_pm_per_MV_per_cm": 0.56}, "Zr": {"coordination": 6.5, "bond_A": 2.134, "bader_charge_e": 2.68, "mean_born_charge_e": 5.18, "shift_against_O_pm_per_MV_per_cm": 0.59}, "O": {"coordination": 3.4, "bond_A": 2.127, "bader_charge_e": -1.35, "mean_born_charge_e": -2.58}}, "mean_stress_in_the_plane_GPa": -0.1, "vacancies'_and_guest_anions'_sites": [{"what": "anion vacancy", "bonded_sites": ["Hf", "Sc", "Zr"], "nearest_dopant_A": 2.0, "nearest_vacancy_A": 3.9}, {"what": "anion vacancy", "bonded_sites": ["Hf", "Hf", "Sc"], "nearest_dopant_A": 2.1, "nearest_vacancy_A": 3.9}], "effective_polar_frequency_per_cm": 349, "ions'_part_of_the_permittivity_33": {"linear": 14.7, "between fields of ±1 MV/cm": 14.7}}}}, "changes": {"from": "Hf0.5Zr0.5O2 with Sc on 12.5% of the cation sites and compensating vacancies on 3.12% of the O sites, as a (001) film at 0% biaxial strain", "the polar phase's static permittivity normal to the film": {"r²SCAN+rVV10": -4.3, "r²SCAN": -0.9, "PBEsol": -3.4, "LDA": -2.3, "methods_agree_on_the_sign": "yes", "note": "In at least one method the other case's polar cell is far from its pure phase."}, "the polar phase's e33, in C/m²": {"r²SCAN+rVV10": -1.01, "r²SCAN": -0.93, "PBEsol": -0.92, "LDA": -1.33, "methods_agree_on_the_sign": "yes", "note": "In at least one method the other case's polar cell is far from its pure phase."}, "the polar phase's d33 with its plane clamped, in pm/V": {"r²SCAN+rVV10": -3.25, "r²SCAN": -3.43, "PBEsol": -3.31, "LDA": -3.67, "methods_agree_on_the_sign": "yes", "note": "In at least one method the other case's polar cell is far from its pure phase."}}, "r²SCAN+rVV10_structure_of_the_polar_phase": {"cell_A": [[10.64, 0.0, 0.0], [0.0, 10.29, 0.0], [-0.043, 0.085, 10.055]], "fractional_positions": {"Sc": "0.9803 0.9951 0.9981; 0.7777 0.4786 0.7283; 0.4876 0.4914 0.5045; 0.5099 0.2713 0.2727", "Hf": "0.9858 0.9906 0.5043; 0.0163 0.7623 0.2535; 0.9886 0.4958 0.4944; 0.0185 0.2573 0.7518; 0.7356 0.7563 0.5030; 0.7365 0.2579 0.4973; 0.4897 0.7457 0.7267; 0.5120 0.7538 0.2524; 0.4871 0.4846 0.0086; 0.5163 0.2593 0.7533; 0.2695 0.9959 0.2459; 0.2289 0.7553 0.0038; 0.2345 0.7597 0.4991; 0.2356 0.2564 0.0074", "Zr": "0.0133 0.7557 0.7525; 0.9867 0.4982 0.9969; 0.0166 0.2546 0.2477; 0.7610 0.9953 0.7479; 0.7654 0.9970 0.2580; 0.7392 0.7661 0.0184; 0.7618 0.4920 0.2516; 0.7527 0.2655 0.9944; 0.4782 0.9671 0.9774; 0.4871 0.9993 0.4952; 0.2555 0.9991 0.7452; 0.2695 0.4895 0.7559; 0.2663 0.4929 0.2528; 0.2365 0.2602 0.5010", "O": "0.8472 0.8634 0.8781; 0.8853 0.8587 0.6291; 0.8653 0.8582 0.3811; 0.8821 0.8580 0.1311; 0.9128 0.6031 0.8285; 0.8285 0.5934 0.5667; 0.9321 0.5929 0.3191; 0.8130 0.5910 0.0706; 0.8714 0.3570 0.8679; 0.8952 0.3574 0.6187; 0.8625 0.3571 0.3711; 0.8933 0.3653 0.1211; 0.9206 0.1018 0.8271; 0.8196 0.0927 0.5775; 0.9314 0.0940 0.3329; 0.8144 0.1040 0.0903; 0.5986 0.8311 0.8752; 0.6331 0.8860 0.6282; 0.6115 0.8853 0.3762; 0.6308 0.9065 0.1197; 0.5915 0.6404 0.5997; 0.6832 0.6603 0.3266; 0.5750 0.6454 0.0859; 0.6160 0.3890 0.8797; 0.6451 0.3717 0.6331; 0.6184 0.3983 0.3829; 0.6379 0.3640 0.1288; 0.6584 0.1300 0.8666; 0.5742 0.1491 0.5883; 0.6731 0.1521 0.3333; 0.3496 0.8558 0.8672; 0.3817 0.8655 0.6151; 0.3603 0.8588 0.3671; 0.3866 0.8476 0.1160; 0.4400 0.5886 0.8368; 0.3354 0.6148 0.5990; 0.4295 0.5991 0.3335; 0.3192 0.5904 0.0759; 0.3666 0.3527 0.8820; 0.3897 0.3591 0.6327; 0.3627 0.3648 0.3833; 0.3885 0.3551 0.1321; 0.4281 0.0849 0.8166; 0.3185 0.0959 0.5718; 0.4310 0.0951 0.3240; 0.3387 0.0921 0.0703; 0.1039 0.8881 0.8770; 0.1350 0.8887 0.6245; 0.1124 0.8935 0.3780; 0.1413 0.8876 0.1303; 0.1754 0.6491 0.8329; 0.0747 0.6547 0.5765; 0.1791 0.6553 0.3301; 0.0657 0.6591 0.0788; 0.1156 0.3903 0.8770; 0.1419 0.3938 0.6256; 0.1119 0.3885 0.3747; 0.1407 0.3914 0.1260; 0.1810 0.1588 0.8295; 0.0720 0.1516 0.5823; 0.1840 0.1566 0.3225; 0.0751 0.1543 0.0763"}}, "notes_on_the_results": {"doubts": ["In r²SCAN the polar cell lies 26% of the way from the pure phase to the tetragonal phase, so its piezoelectric constants can be far from an undistorted one's.", "The polar phase's softest strain has a modulus of 39 GPa in r²SCAN+rVV10, 30 GPa in r²SCAN, 36 GPa in PBEsol and 48 GPa in LDA, so the constants d that involve it are uncertain."]}, "run_times": ["one phase's search with PET-MAD, and its r²SCAN+rVV10 relaxations in our DFT code, 3 runs (94 atoms): 1,087 to 1,525 s each on 4 vCPUs (AMD EPYC).", "one phase's search with PET-MAD, and its r²SCAN+rVV10 relaxations in our DFT code, 3 runs (94 atoms): 1,831 to 2,812 s each on 8 vCPUs (AMD EPYC).", "one phase's r²SCAN+rVV10 relaxations in our DFT code as a clamped film, with starts and steps from PET-MAD, 3 runs (94 atoms): 227 to 574 s each on 8 vCPUs (Intel Xeon).", "r²SCAN+rVV10 relaxations and responses to fields and strains, for 2 phases, in our DFT code (94 atoms): 5,741 s on 16 vCPUs (Intel Xeon).", "the phases relaxed again in r²SCAN, in our DFT code, with steps from PET-MAD (94 atoms): 410 s on 8 vCPUs (Intel Xeon).", "r²SCAN relaxations and responses to fields and strains, for 2 phases, in our DFT code (94 atoms): 2,913 s on 16 vCPUs (AMD EPYC).", "the phases relaxed again in PBEsol, in our DFT code, with steps from PET-MAD (94 atoms): 304 s on 8 vCPUs (Intel Xeon).", "PBEsol relaxations and responses to fields and strains, for 2 phases, in our DFT code (94 atoms): 5,606 s on 16 vCPUs (Intel Xeon).", "the phases relaxed again in LDA, in our DFT code, with steps from PET-MAD (94 atoms): 250 s on 8 vCPUs (Intel Xeon).", "LDA relaxations and responses to fields and strains, for 2 phases, in our DFT code (94 atoms): 1,338 s on 16 vCPUs (Intel Xeon).", "HSE06 single points in our DFT code, with a search for lower electronic states (94 atoms): 22 s on one H100."]}